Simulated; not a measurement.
{"formula": "In", "space_group": "I4/mmm", "property": "the elastic constants, and the bulk, shear and Young's moduli", "method": {"name": "small strains, starting from the crystal as relaxed in r²SCAN", "program": "VASP 6.6.1", "run_in": "r²SCAN", "as_run": ["VASP strained the relaxed crystal, in r²SCAN."], "in_general": "The cell is strained slightly along each independent direction, its atoms are relaxed, and the elastic constants are read from the stresses, in the ground state's own method and magnetic order. The moduli are Hill's means for a dense polycrystal at 0 K. They say how a perfect crystal gives at first, and nothing of when it yields or breaks. Our DFT code, VASP or ABINIT gives the forces and stresses, and our own scripts fit the constants to them. Outside our DFT code they also relax the atoms, and they correct VASP's stress for its cutoff."}, "notes": ["VASP strained the relaxed crystal, in r²SCAN."], "caution": "Some of these results are doubtful; see the notes after them.", "values": {"bulk_modulus_in_GPa": 42, "shear_modulus_in_GPa": 6, "Young's_modulus_in_GPa": 16}, "structure": {"cell": {"a": 3.174, "c": 5.23}, "sites": [["In", "2a", 0, 0, 0]], "relaxed_in": "r²SCAN", "starting_structure": "a measured one from the Crystallography Open Database"}, "notes_on_the_results": {"notes": ["Elastic constants in GPa (atoms relaxed under strains of about 2%, x along a and y in the plane of a and b): C₁₁ = 68.1, C₁₂ = 26.4, C₁₃ = 36.2, C₃₃ = 45.5, C₄₄ = 1.8, C₆₆ = 8.5.", "A polycrystal, by Hill's mean: bulk modulus 41.7 GPa, shear modulus 5.7 GPa, Young's modulus 16.4 GPa, Poisson's ratio 0.43. The crystal is so anisotropic that the mean is only a rough guide, since Reuss's and Voigt's bounds put the shear modulus between 3.5 and 7.9 GPa."]}, "run_times": {"this_calculation": ["The learned potential PET-OMat, finite-difference Hessian to precondition DFT's relaxation, 4 runs (1 atom): 1 s each on 4 vCPUs (AMD EPYC), summing to 4 s.", "VASP, r²SCAN relaxation in a fixed cell for the elastic constants (1 atom, 26×26×26 k-mesh, 1 step): 3.3 min on 32 vCPUs (AMD EPYC).", "VASP, r²SCAN relaxation in a fixed cell for the elastic constants, 3 runs (1 atom, 26×26×26 k-mesh, 1 step): 1.9 to 4.7 min each on 16 vCPUs (AMD EPYC), summing to 8.8 min.", "Together these used 4.1 vCPU-hours."]}}